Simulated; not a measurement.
{"material": "amorphous SiO₂/largely crystalline HfO₂ with an oxide layer of Ba", "family": "dipole layers between amorphous silica and largely crystalline hafnia", "design": {"dopant": "Ba", "codopant": null, "share": 50}, "added_cations_1e14_per_cm2": {"Ba": 7.26}, "method": "Learned potentials made this structure. NEP89 quenched the two films, and PET-MAD relaxed them, and then, with every mass set to 25 u, melted the middle of the stack at 5000 K, held it at 3200 K for 4.5 ps, cooled it to 1400 K in 9 ps and then to 100 K, and relaxed it. r²SCAN at 500 eV (PAW, Γ point, dipole correction) then relaxed it for up to 12 steps, towards 0.12 eV/Å. Atoms tagged 0 stayed where the potentials put them, and those tagged 2 moved as one body. The undoped stacks' and crystalline oxides' values were calculated beforehand in the DFT code, with the same PAW files. A threshold shift is the vacuum step of a blank, which is the same stack with a layer of HfO₂, less this stack's.", "check_against_measurements": "This method missed its check: for six elements, differences between mean shifts were 0.32 V off, where 0.25 was allowed and predicting no change gives 0.44. That supports a large change's direction, and not its size. The other quantities are unchecked. No measured shift was compared for Ba.", "limits": "There is no silicon channel, gate metal or fixed charge, and the layer was put at the interface by hand. The potentials have no explicit long-range electrostatics. PET-MAD's energies favour large dipoles more than r²SCAN's do, so it probably exaggerates differences between layers. The slab's free faces can set its gap. The melt's height is fixed by an assumed volume for each oxide, which the added thickness mostly repeats.", "note": "This is one small glass. Its step scatters from glass to glass by 0.6 to 1.2 V, depending on the layer, so only the mean of many is a prediction. A state's shares are as the DFT code divides it among the atoms, and another division would give other shares.", "zero_of_the_shifts": "The blank only adds HfO₂ to HfO₂, which should shift nothing, yet its vacuum step lies 0.26 ± 0.05 V from that of the stack with no layer, for an unknown cause. So the zero of these shifts is unsure by about that much, and those from the blank were mostly more negative than the measured ones.", "threshold_shift_of_all_cells_V": {"mean": -1.329, "standard_error": 0.079, "cells": 126, "mean_from_the_stack_with_no_layer": -1.066}, "r2SCAN": {"vacuum_step_hafnia_less_silica_eV": 0.247, "slab_gap_eV": 3.846, "highest_filled_state_shares": {"O": 0.95, "Si": 0.0, "Hf": 0.04, "Ba": 0.0}, "lowest_empty_state_shares": {"O": 0.7, "Si": 0.19, "Hf": 0.01, "Ba": 0.1}, "threshold_shift_V": -1.63, "largest_force_left_eV_per_angstrom": 0.048, "dopants": {"Ba": {"effective_coordination_number": 5.8, "oxygen_bond_angstrom": 2.716, "share_of_its_oxygens_on_Si": 0.28, "share_of_its_oxygens_on_Hf": 0.75}}, "Si_O_Si_bridges": 45, "oxygens_on_one_Si": 6, "O_O_bonds": 0}, "structure_from_the_learned_potentials": {"cell_angstrom": [10.5, 10.5, 30.0], "elements": "O O O O O O O O Si O Si O O O Si O Si O O Si O Si O O Si Si Si O O O Si O O O Si O Si O O O Si O O O O O O O O Si Si Si Si O Si O O O O Si O O Si O Si O Si O O O Si Si Hf O O Hf Hf O O O O Hf O O O O O Hf O Hf O O O O Hf O O Hf O Hf O Hf O O O O O O Hf O O O O Hf Hf Hf O Hf O O Hf O O O Hf O Hf O O O Hf Hf O O Hf O Hf O O O Hf O Hf O Ba Ba O O O O O Ba Ba Ba O Ba O Ba O Ba", "tags": "0010101011011011001010000001111001010101011010001010001011110011101010112121222212122121111211212112121222112222121121221121221221221121111212111111111111111111", "positions_angstrom": [[5.346, 7.885, 5.689], [6.791, 5.822, 6.09], [7.204, 7.75, 15.331], [0.037, 2.566, 6.905], [6.362, 6.539, 12.257], [3.437, 4.273, 8.324], [8.642, 5.297, 12.344], [1.665, 0.792, 5.937], [3.486, 8.926, 11.173], [8.47, 0.003, 10.598], [1.586, 2.216, 6.699], [7.28, 5.119, 10.099], [0.313, 1.158, 10.895], [2.336, 8.826, 7.435], [7.339, 0.764, 9.741], [1.875, 3.251, 10.327], [7.77, 0.373, 6.538], [4.191, 5.452, 6.065], [7.216, 2.244, 10.462], [1.474, 7.513, 7.912], [5.287, 1.657, 12.207], [8.383, 5.905, 6.359], [7.542, 0.557, 8.133], [5.347, 9.317, 7.885], [9.937, 8.491, 6.149], [5.214, 8.133, 9.0], [2.143, 9.734, 6.074], [10.001, 10.327, 13.001], [4.613, 8.485, 12.222], [3.788, 8.298, 9.74], [9.884, 10.392, 11.415], [5.153, 6.782, 8.085], [8.458, 3.424, 8.224], [0.416, 6.402, 11.826], [2.932, 2.97, 9.139], [5.832, 0.192, 10.101], [5.375, 6.476, 6.488], [6.994, 8.972, 13.002], [8.534, 5.994, 7.984], [2.116, 8.353, 11.798], [9.028, 3.075, 6.726], [7.866, 2.098, 13.091], [9.861, 4.885, 9.985], [8.937, 9.77, 6.239], [10.315, 8.874, 10.842], [9.098, 7.178, 5.612], [3.725, 9.862, 5.633], [1.899, 6.135, 7.132], [0.126, 3.608, 12.115], [8.52, 4.809, 9.095], [6.158, 8.105, 11.898], [2.922, 4.879, 6.893], [5.168, 9.394, 6.257], [10.449, 7.977, 7.603], [6.58, 9.125, 14.698], [0.84, 8.941, 5.37], [6.315, 8.119, 10.242], [2.072, 2.022, 12.77], [7.361, 10.392, 15.407], [1.136, 2.413, 11.539], [6.382, 10.398, 5.824], [2.355, 1.893, 8.085], [0.89, 7.693, 10.925], [4.207, 2.28, 9.865], [6.763, 2.436, 12.059], [8.192, 1.866, 6.03], [4.671, 1.073, 10.813], [2.261, 3.598, 6.101], [1.44, 7.192, 9.504], [8.988, 4.465, 5.874], [10.064, 5.015, 11.58], [7.127, 5.243, 11.704], [3.959, 2.37, 24.205], [5.004, 9.249, 14.931], [2.67, 4.123, 24.575], [1.19, 7.871, 17.28], [1.293, 4.122, 23.105], [0.171, 9.372, 22.808], [7.951, 5.865, 22.614], [7.945, 9.367, 22.614], [2.7, 9.246, 17.867], [3.955, 9.37, 24.206], [4.044, 8.142, 19.856], [5.424, 5.871, 22.807], [5.109, 7.62, 24.626], [6.455, 9.881, 18.493], [2.697, 9.37, 22.622], [3.411, 2.263, 17.445], [1.232, 6.198, 18.591], [9.106, 2.937, 18.438], [10.426, 3.738, 17.176], [7.915, 7.619, 24.566], [2.015, 1.378, 18.656], [3.908, 2.93, 19.494], [1.292, 7.623, 23.107], [1.4, 7.619, 20.934], [2.664, 0.62, 24.577], [0.762, 0.308, 17.405], [6.495, 6.131, 18.602], [3.961, 5.87, 24.203], [6.529, 0.602, 21.036], [6.544, 4.122, 23.1], [1.158, 4.556, 14.591], [10.356, 7.623, 24.63], [5.111, 4.121, 24.627], [2.667, 7.623, 24.578], [3.077, 4.03, 16.69], [1.336, 4.274, 20.923], [9.204, 9.37, 24.198], [2.701, 5.874, 22.621], [0.173, 2.373, 22.809], [5.42, 9.373, 22.81], [6.305, 4.183, 20.935], [9.206, 2.372, 24.198], [1.269, 5.052, 16.421], [7.001, 1.005, 17.098], [5.107, 0.622, 24.629], [1.679, 2.286, 20.402], [7.914, 0.623, 24.563], [10.354, 0.621, 24.627], [2.438, 9.387, 19.969], [2.077, 1.361, 16.134], [7.917, 4.124, 24.576], [9.132, 7.183, 20.211], [6.537, 0.622, 23.097], [7.948, 2.379, 22.615], [5.585, 9.429, 20.235], [0.176, 5.873, 22.814], [10.358, 4.12, 24.629], [4.031, 0.214, 20.236], [1.29, 0.622, 23.105], [9.205, 5.869, 24.201], [7.097, 2.204, 18.987], [10.297, 2.187, 19.823], [6.54, 7.622, 23.097], [6.496, 7.67, 20.984], [0.246, 6.043, 20.271], [0.639, 9.395, 15.959], [2.522, 6.823, 16.285], [2.699, 2.368, 22.623], [7.496, 5.981, 20.257], [5.421, 2.373, 22.809], [5.691, 2.34, 20.343], [1.343, 0.426, 21.04], [9.156, 10.04, 20.403], [2.764, 10.243, 14.273], [0.508, 9.308, 18.813], [3.441, 0.048, 11.151], [6.248, 4.006, 12.238], [9.37, 0.907, 17.571], [10.31, 6.649, 16.323], [9.606, 8.07, 14.18], [4.828, 7.846, 17.134], [9.729, 2.155, 14.613], [9.006, 4.729, 19.48], [3.86, 5.657, 20.331], [5.109, 1.548, 16.801], [7.974, 5.588, 16.63], [7.864, 2.791, 16.627], [3.375, 3.874, 13.905]]}, "structure_after_r2SCAN": {"cell_angstrom": [10.5, 10.5, 30.0], "elements": "O O O O O O O O Si O Si O O O Si O Si O O Si O Si O O Si Si Si O O O Si O O O Si O Si O O O Si O O O O O O O O Si Si Si Si O Si O O O O Si O O Si O Si O Si O O O Si Si Hf O O Hf Hf O O O O Hf O O O O O Hf O Hf O O O O Hf O O Hf O Hf O Hf O O O O O O Hf O O O O Hf Hf Hf O Hf O O Hf O O O Hf O Hf O O O Hf Hf O O Hf O Hf O O O Hf O Hf O Ba Ba O O O O O Ba Ba Ba O Ba O Ba O Ba", "tags": "0010101011011011001010000001111001010101011010001010001011110011101010112121222212122121111211212112121222112222121121221121221221221121111212111111111111111111", "positions_angstrom": [[5.346, 7.885, 5.689], [6.791, 5.822, 6.09], [7.213, 7.675, 15.128], [0.037, 2.566, 6.905], [6.386, 6.51, 12.212], [3.437, 4.273, 8.324], [8.652, 5.244, 12.326], [1.665, 0.792, 5.937], [3.482, 8.881, 11.15], [8.481, -0.041, 10.539], [1.586, 2.216, 6.699], [7.274, 5.085, 10.086], [0.331, 1.109, 10.726], [2.336, 8.826, 7.435], [7.34, 0.748, 9.74], [1.853, 3.268, 10.287], [7.77, 0.373, 6.538], [4.191, 5.452, 6.065], [7.223, 2.219, 10.462], [1.474, 7.513, 7.912], [5.282, 1.631, 12.191], [8.383, 5.905, 6.359], [7.542, 0.557, 8.133], [5.347, 9.317, 7.885], [9.937, 8.491, 6.149], [5.214, 8.133, 9.0], [2.143, 9.734, 6.074], [10.065, 10.353, 12.893], [4.609, 8.392, 12.173], [3.777, 8.272, 9.707], [9.913, 10.363, 11.318], [5.153, 6.782, 8.085], [8.458, 3.424, 8.224], [0.429, 6.343, 11.8], [2.932, 2.97, 9.139], [5.831, 0.18, 10.083], [5.375, 6.476, 6.488], [7.022, 8.984, 12.859], [8.534, 5.994, 7.984], [2.106, 8.315, 11.764], [9.028, 3.075, 6.726], [7.86, 2.068, 13.098], [9.865, 4.888, 9.964], [8.937, 9.77, 6.239], [10.299, 8.809, 10.795], [9.098, 7.178, 5.612], [3.725, 9.862, 5.633], [1.899, 6.135, 7.132], [0.062, 3.5, 12.031], [8.52, 4.809, 9.095], [6.166, 8.068, 11.845], [2.922, 4.879, 6.893], [5.168, 9.394, 6.257], [10.449, 7.977, 7.603], [6.642, 9.093, 14.558], [0.84, 8.941, 5.37], [6.33, 8.102, 10.198], [2.078, 1.924, 12.635], [7.506, 10.304, 15.228], [1.118, 2.353, 11.45], [6.382, 10.398, 5.824], [2.355, 1.893, 8.085], [0.884, 7.641, 10.907], [4.196, 2.265, 9.866], [6.771, 2.398, 12.061], [8.192, 1.866, 6.03], [4.666, 1.047, 10.802], [2.261, 3.598, 6.101], [1.448, 7.155, 9.486], [8.988, 4.465, 5.874], [10.074, 4.957, 11.566], [7.138, 5.203, 11.694], [4.032, 2.267, 23.93], [5.078, 9.262, 14.801], [2.743, 4.02, 24.3], [1.256, 7.788, 17.037], [1.367, 4.019, 22.831], [0.245, 9.269, 22.534], [8.024, 5.762, 22.34], [8.019, 9.264, 22.339], [2.763, 9.192, 17.592], [4.029, 9.267, 23.931], [4.114, 8.05, 19.564], [5.498, 5.768, 22.533], [5.183, 7.517, 24.352], [6.508, 9.814, 18.236], [2.771, 9.267, 22.348], [3.513, 2.191, 17.25], [1.283, 6.099, 18.315], [9.189, 2.862, 18.209], [10.47, 3.695, 16.904], [7.989, 7.516, 24.292], [2.136, 1.271, 18.437], [4.027, 2.843, 19.253], [1.366, 7.52, 22.832], [1.485, 7.52, 20.657], [2.738, 0.517, 24.302], [0.858, 0.236, 17.2], [6.592, 6.014, 18.336], [4.035, 5.767, 23.928], [6.61, 0.496, 20.766], [6.618, 4.019, 22.826], [1.297, 4.413, 14.372], [10.429, 7.52, 24.356], [5.185, 4.018, 24.353], [2.741, 7.52, 24.304], [3.158, 3.963, 16.523], [1.418, 4.175, 20.645], [9.277, 9.267, 23.923], [2.774, 5.771, 22.347], [0.247, 2.27, 22.534], [5.493, 9.269, 22.536], [6.398, 4.091, 20.663], [9.279, 2.268, 23.924], [1.355, 4.982, 16.185], [7.078, 0.944, 16.884], [5.181, 0.518, 24.355], [1.779, 2.182, 20.172], [7.988, 0.52, 24.288], [10.428, 0.518, 24.352], [2.512, 9.294, 19.726], [2.157, 1.329, 15.92], [7.99, 4.021, 24.301], [9.216, 7.095, 19.962], [6.61, 0.519, 22.823], [8.021, 2.276, 22.34], [5.651, 9.332, 19.98], [0.25, 5.77, 22.539], [10.432, 4.017, 24.354], [4.098, 0.116, 20.013], [1.364, 0.519, 22.83], [9.279, 5.766, 23.926], [7.221, 2.101, 18.759], [10.413, 2.09, 19.532], [6.613, 7.519, 22.822], [6.56, 7.569, 20.702], [0.325, 5.943, 20.016], [0.707, 9.34, 15.735], [2.604, 6.755, 16.043], [2.773, 2.265, 22.348], [7.586, 5.892, 19.999], [5.495, 2.269, 22.535], [5.799, 2.246, 20.107], [1.402, 0.321, 20.777], [9.224, 9.915, 20.138], [2.8, 10.134, 14.182], [0.585, 9.21, 18.56], [3.457, -0.002, 11.121], [6.251, 3.972, 12.228], [9.458, 0.836, 17.31], [10.395, 6.578, 16.042], [9.618, 8.113, 14.065], [4.894, 7.735, 16.918], [9.858, 2.118, 14.537], [9.099, 4.641, 19.241], [3.95, 5.568, 20.076], [5.202, 1.524, 16.543], [8.047, 5.475, 16.36], [7.937, 2.734, 16.407], [3.524, 3.643, 13.82]]}, "run_times": ["melt and quench of 2 cells with the learned potential PET-MAD, 64 runs (160 atoms): 2,282 to 7,462 s each on 4 vCPUs (AMD EPYC, Intel Xeon).", "r²SCAN relaxation, 126 runs (160 atoms): 100 to 864 s each on 16 vCPUs (AMD EPYC, Intel Xeon).", "HSE06 single point, 4 runs (160 atoms): 441 to 710 s each on 16 vCPUs (AMD EPYC, Intel Xeon)."]}